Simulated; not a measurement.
{"formula": "Rb4Zn2SnGe", "space_group": "Amm2", "property": "band gap", "method": {"name": "HSE06, without phonons or spin–orbit coupling, but for the values that name the coupling", "program": "dft", "known_error": "In our tests on 27 semiconductors to which it gave under 1 eV, HSE06 missed the measured gap by 0.2 eV on average."}, "notes": ["The change that spin–orbit coupling makes to the gap is from HSE06 made self-consistent with it.", "Coordinates of k are in the reciprocal axes of the conventional cell."], "values": {"band_gap_eV": 0.76, "gap_type": "indirect", "valence_top_at": "zone-boundary point k = (0, 1, 0)", "conduction_bottom_at": "Γ", "least_direct_gap_eV": 0.86, "least_direct_gap_at": "Γ", "band_gap_with_spin_orbit_eV": 0.76, "least_direct_gap_with_spin_orbit_eV": 0.86}, "structure": {"cell": {"a": 6.583, "b": 11.2, "c": 8.054}, "sites": [["Rb", "4d", 0, 0.1624, 0], ["Rb", "4e", 0.5, 0.1704, 0.3025], ["Zn", "4c", 0.2716, 0, 0.6698], ["Sn", "2a", 0, 0, 0.4363], ["Ge", "2b", 0.5, 0, 0.9002]], "relaxed_in": "r²SCAN", "starting_structure": "a calculated one from the Open Quantum Materials Database"}, "ground_state": {"method": "r²SCAN", "program": "dft", "energy_above_hull_meV_per_atom": 0, "band_gap_eV": 0.63, "band_gap_with_spin_orbit_eV": 0.63, "magnetic_order": "none"}, "run_times": {"this_property": ["HSE06 single point with band energies, 2 runs (8 atoms): 12 s (3×3×3 k-mesh, bands at 1 k-point) and 29 s (60 k-points, bands at 4 k-points) on 16 vCPUs (Intel Xeon).", "HSE06+SOC single point with band energies (8 atoms, 3×3×3 k-mesh, bands at 1 k-point): 87 s on 16 vCPUs (Intel Xeon).", "Together these used 34 vCPU-minutes."]}}